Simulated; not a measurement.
{"formula": "ErPtAl", "space_group": "Pnma", "property": "electric field gradients and quadrupole couplings", "method": {"name": "r²SCAN", "program": "our DFT code", "known_error": "These runs use's own PAW data, which differ from the ground state's."}, "notes": ["The gradients are for atoms at rest. Vzz is the tensor's principal value of largest size. A coupling is the size of eQVzz/h, for the isotope's tabulated quadrupole moment Q (Stone, IAEA, INDC(NDS)-0833, 2021).", "Spin–orbit coupling is left out, which can move the gradients at and beside Pt. In our tests it moved some heavy elements' by next to nothing, and Bi's in Bi₂Se₃ by over half.", "We haven't compared a gradient at Pt with measurement, so the known error doesn't cover it.", "In our tests on five metals of lanthanides with 4f in the core, each relaxed in both codes, our DFT code's and VASP's gradients at atoms other than the lanthanide and Pt differed by up to a quarter, and small ones and their asymmetries by more.", "Any hyperfine field from the 4f moments of Er is left out.", "The remaining notes are on the crystal's structure and ground state.", "Er is calculated as trivalent, with its 4f electrons held in the core, so their moment and levels are left out. Its PAW file is pslibrary's, regenerated with an added f projector that was set by agreement with VASP.", "The ground state's values with spin–orbit coupling are our DFT code's without it, plus the changes that VASP finds in r²SCAN, since our DFT code can't add it with our PAW files that hold 4f electrons in the core."], "caution": "Some of these results are doubtful; see the notes after them.", "structure": {"cell": {"a": 6.803, "b": 4.381, "c": 7.688}, "sites": [["Er", "4c", 0.0292, 0.25, 0.1808], ["Pt", "4c", 0.27, 0.25, 0.8821], ["Al", "4c", 0.1435, 0.25, 0.5629]], "relaxed_in": "r²SCAN", "starting_structure": "a calculated one from the Materials Project"}, "values": {"sites": {"Er": {"Vzz_1e21_V_per_m2": null}, "Pt": {"Vzz_1e21_V_per_m2": 33.5, "asymmetry": 0.53, "Vzz_axis": "at 45° to its shortest bond (to Al)"}, "Al": {"Vzz_1e21_V_per_m2": -1.22, "asymmetry": 0.74, "isotope": "27Al", "quadrupole_coupling_size_MHz": 4.31, "highest_NQR_line_MHz": 1.19}}}, "ground_state": {"method": "r²SCAN", "program": "our DFT code", "energy_above_hull_meV_per_atom": 0, "magnetic_order_without_4f_moments": "none"}, "notes_on_the_results": {"notes": ["In 10²¹ V/m², Vzz comes out as +11.8 (asymmetry 0.01) at Er. That isn't given as a value, since the 4f electrons are frozen as a round shell, which leaves out their own gradient.", "By Löwdin's projections in our DFT code, Pt's d orbitals hold 8.98 electrons, and dxy + dx²−y² − (dxz + dyz)/2 − dz² is −0.02, with z along the axis of Vzz. These counts move charge from anions to cations, so they compare only between sites with like neighbours, and to about 0.03 electron. A positive imbalance makes Vzz more positive, but uneven p orbitals, which aren't counted, often outweigh it.", "The gradient at Pt is what is left of large parts that cancel.", "At Al, a coarser mesh of k-points may change the gradient by up to a quarter, or by 0.04 × 10²¹ V/m² where it is small.", "The remaining notes are on the crystal's structure and ground state.", "Learned potentials relaxed some other structures of this formula and put them higher, and DFT didn't calculate them, so one may still be lower."]}, "run_times": {"this_property": ["Our DFT code, r²SCAN single point with electric field gradients (12 atoms, 840 k-points): 28 s on 4 vCPUs (AMD EPYC).", "Our DFT code, r²SCAN single point with electric field gradients on a coarser k-mesh as a check (12 atoms, 400 k-points): 61 s on 4 vCPUs (Intel Xeon).", "Our DFT code, r²SCAN single point (12 atoms, 400 k-points): 13 s on 16 vCPUs (AMD EPYC).", "Together these used 9.4 vCPU-minutes."]}}